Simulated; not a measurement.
{"what": "The least recoil energy that knocks SiHO off a surface, as in sputtering and in the ion step of plasma atomic layer etching", "surface": "Si₀.₅Ge₀.₅(100)-(2×1), with one H on each dimer atom, then modified (added O: 2 in the cell, or 1.6 per nm²)", "kick": "It's given to the group SiHO, led by its Si, with ligands that it shared with its neighbours, along the outward normal. All its atoms get the same velocity, whereas a real collision usually hits one. Of a recoil of the Si alone, only 62% would be the motion of the group as a whole, so its threshold could be quite different.", "series": "Other records change the material, its ending, the modifier, its coverage, the kicked atoms or the angle.", "method": "Born–Oppenheimer molecular dynamics in plane-wave PAW DFT, with r²SCAN in VASP, a cutoff of 400 eV and no dipole correction. It has a shifted 2×2 mesh, Gaussian smearing of 0.08 eV, whose free energy it follows, and the PAW files Ge, H, O and Si.", "search": "The kicked atoms are given one common velocity, and the rest start still, at 0 K. Velocity Verlet moves them on VASP's forces, with no thermostat and a time step that keeps each move under about 0.1 Å. As bonds stretch, the electrons are solved again from spin-polarised starts, and a lower state is taken. A trial near the threshold then goes back to about where that state became the lower. The energy that it still gains is added to the outward motion of the kicked atoms and their ligands. A trial ends once the leading atom has turned back, or has come clear, with whatever it carries, by 2.5 Å more than the covalent radii's sum and at least 4 Å, or by 0.8 Å less once it's over the whole slab and pulled by under 0.2 eV/Å. One that does neither in 1.6 ps or 700 steps, or that nears the slab's next image, counts as not leaving. One that is clear counts as leaving if it has energy to spare. That is its kinetic energy along the normal, less the binding that remains and the numerical drift of the total energy, of which a hot molecule, or one with atoms that weren't kicked, is charged only its rise's share. The binding comes from the slab and the fragment calculated apart, each neutral and as it stands. Kicks are tried until one that takes it off and one that doesn't lie within 6%. That assumes that a stronger kick never does less, which can fail where the atom runs into others or can take them with it. Where that seemed likely, a weaker kick was tried too.", "limits": "This is one site and one direction, and counts only the first flight. What leaves is taken to be neutral, and the electrons stay in their lowest state that was found. Their total spin is free to change, which a real flight may be too quick for, and would then cost more. There are no vibrations, which would spread the threshold, and no spin–orbit coupling, which would lower it for a heavy open-shell atom. It isn't the ion energy at which sputtering begins, since an ion passes on only part of its energy, and that has to be turned outwards.", "check_against_measurements": "Three thresholds in r²SCAN were checked against electron-beam damage. A threshold's largest part is the energy to free an atom, which was checked by 24 elements' cohesive energies, without zero-point or spin–orbit terms. In r²SCAN those are a mean of 0.36 eV (6%) off, and the differences between elements 0.51 eV (25%), of which 94% have the right sign. The three thresholds meet the marks that were set beforehand, and those differences miss theirs, of 20%. Neither check has a surface of this sort, so it's unchecked.", "slab": "Ge₂₈H₂₄O₂Si₂₈, over 122 Å². The slab was cut from the bulk crystal, with 7 atomic layers and an H-capped back. The lowest 2 layers and their H are held. Of the surface before its modification: The alloy is one random arrangement, with each layer half Ge and every dimer Si–Ge, whereas Ge gathers at a real face. The modified layer is the lowest, in r²SCAN+rVV10 in our DFT code, of those that learned potentials proposed after 3,735 trial structures. A plasma leaves a layer that is less ordered, and often thicker. Its lattice is r²SCAN+rVV10's, from our DFT code. Its free atoms were relaxed in r²SCAN in VASP, to a largest force of 0.04 eV/Å.", "threshold_in_r²SCAN": {"eV": 10.0, "between_eV": [9.964, 10.34], "found": "where the spare energy vanishes, by interpolation", "the_Si_leaves_just_above_it_as": "SiHO", "ratio_to_the_frozen_removal_energy": 1.34, "note": "After a kick of 9.964 eV, SiHO comes clear, but too slowly along the normal to get away. It then still has 0.7 eV of sideways motion, and wasn't followed further, so it might bounce off, and a kick under this threshold remove it in the end."}, "the_kicked_atoms": {"about": "In r²SCAN, before the kick. Bonds are judged by distance, up to 1.25 times the covalent radii's sum, but none is counted between a compound's cations, and only one for an H on a non-metal. Bader's charges scatter by about 0.1 e between like atoms, and divide a bond between the host's own atoms unreliably.", "kicked_mass_Da": 45.1, "depth_of_the_Si_under_the_highest_atom_Å": 1.36, "bonds_to_the_rest_Å": {"Si–Ge": [2.4, 2.42], "O–Si": [1.64]}, "bonds_within_the_group_Å": {"Si–H": [1.49], "Si–O": [1.64]}, "Bader_charges_e": {"the_kicked_Si": 1.71, "the_whole_group": -0.55, "mean_of_the_atoms_that_hold_it": {"Ge": 0.0, "Si": 1.84}}, "the_slab's_gap_on_these_k_points_eV": 1.8}, "frozen_removal_energy": {"about": "The energy to take the kicked atoms far away with every atom frozen, theirs and the slab's, as single points on the r²SCAN structure. The slab and the free atoms are each neutral, and each the lowest that a few starting spins led to. The other methods start from r²SCAN's electronic states, and only rVV10 has long-range dispersion. Nothing relaxes, so it's more than a desorption energy.", "eV": {"r²SCAN": 7.45, "r²SCAN+rVV10": 7.65, "PBEsol": 7.25, "RPBE": 6.24, "HSE06": 7.62}, "the_methods": "agree that it costs energy", "spread_eV": 1.41, "spread_%_of_r²SCAN's": 18.9, "moments_in_r²SCAN_μB": {"free SiHO": 1, "the slab that is left": 1.0}}, "trials_in_r²SCAN": [{"kick_eV": 9.964, "outcome": "SiHO comes clear, but would fall back", "after_fs": 196, "steps_calculated": 139, "highest_rise_of_the_group's_centre_Å": 4.52, "kinetic_energy_along_the_normal_eV": 0.12, "binding_that_remains_eV": 0.13, "spare_eV": -0.11, "gained_by_changes_of_spin_state_eV": 0.03, "drift_of_the_total_energy_%_of_the_kick": 2.6}, {"kick_eV": 10.34, "outcome": "SiHO leaves", "after_fs": 132, "steps_calculated": 94, "highest_rise_of_the_group's_centre_Å": 4.36, "kinetic_energy_along_the_normal_eV": 1.02, "binding_that_remains_eV": 0.11, "spare_eV": 0.8, "gained_by_changes_of_spin_state_eV": 0.01, "drift_of_the_total_energy_%_of_the_kick": 2.1}, {"kick_eV": 10.73, "outcome": "SiHO leaves", "after_fs": 111, "steps_calculated": 75, "highest_rise_of_the_group's_centre_Å": 4.19, "kinetic_energy_along_the_normal_eV": 1.69, "binding_that_remains_eV": 0.14, "spare_eV": 1.43, "gained_by_changes_of_spin_state_eV": 0.02, "drift_of_the_total_energy_%_of_the_kick": 1.9}], "the_slowest_flight_that_left": {"about": "In r²SCAN, after the kick of 10.34 eV. The rise, the kinetic energy and the pull are along the normal, for the centre of mass of the kicked atoms with any ligands that hung on them, less any that have broken away. Their moment is that within the PAW spheres, which hold only part of it.", "columns": ["fs", "rise_Å", "kinetic_energy_eV", "the_cell's_potential_energy_eV", "pull_back_eV_per_Å", "moment_μB"], "rows": [[8.19, 0.53, 8.53, 1.73, 5.28, 0.0], [17.11, 1.02, 5.86, 4.06, 5.17, 0.0], [29.11, 1.55, 3.64, 5.93, 2.87, 0.0], [42.61, 2.05, 2.8, 6.52, 1.34, 0.05], [57.61, 2.53, 2.16, 6.79, 1.24, 0.14], [74.11, 3.0, 1.71, 7.01, 0.81, 0.32], [93.61, 3.5, 1.35, 7.25, 0.61, 0.34], [115.81, 4.01, 1.11, 7.5, 0.35, 0.44]], "hardest_pull_eV_per_Å": 5.52, "at_a_rise_of_Å": 0.78, "as_SiHO_comes_clear": {"angle_from_the_normal_deg": 33, "kinetic_energy_of_its_sideways_motion_eV": 0.42, "kinetic_energy_of_its_rotation_and_vibration_eV": 0.63, "kinetic_energy_of_the_slab_eV": 0.87, "largest_move_of_an_atom_of_the_slab_Å": 0.58}}, "tests_of_the_method": {"The frozen removal energy in r²SCAN on a Γ-centred 3×3 mesh": {"eV": 7.45, "difference_eV": 0.0, "difference_%": 0.0}, "The frozen removal energy in r²SCAN with harder or semicore PAW files at 600 eV": {"eV": 7.44, "difference_eV": -0.01, "difference_%": -0.2}}, "structure": {"about": "In Å, with atoms counted from 0.", "cell": [[11.067, 0.0, 0.0], [0.0, 11.067, 0.0], [0.0, 0.0, 25.0]], "symbols": ["Si", "Si", "Ge", "Si", "Ge", "Si", "Ge", "Ge", "Ge", "Si", "Ge", "Si", "Si", "Si", "Ge", "Ge", "H", "H", "H", "H", "H", "H", "H", "H", "H", "H", "H", "H", "H", "H", "H", "H", "Si", "Ge", "Ge", "Si", "Ge", "Si", "Si", "Ge", "Si", "Ge", "Si", "Ge", "Si", "Ge", "Ge", "Si", "Ge", "Si", "Si", "Ge", "Si", "Ge", "Ge", "Si", "Ge", "Si", "Si", "Ge", "Ge", "Ge", "Si", "Si", "Si", "Ge", "Si", "Ge", "Si", "Ge", "Si", "Ge", "H", "H", "H", "H", "H", "H", "H", "H", "O", "O"], "positions": [[8.3, 5.533, 2.959], [0.0, 8.3, 2.959], [8.3, 0.0, 2.959], [0.0, 2.767, 2.959], [2.767, 5.533, 2.959], [5.533, 8.3, 2.959], [2.767, 0.0, 2.959], [5.533, 2.767, 2.959], [9.683, 4.15, 4.343], [1.383, 6.917, 4.343], [9.683, 9.683, 4.343], [1.383, 1.383, 4.343], [4.15, 4.15, 4.343], [6.917, 6.917, 4.343], [4.15, 9.683, 4.343], [6.917, 1.383, 4.343], [7.483, 4.721, 2.046], [9.133, 6.326, 2.044], [0.831, 9.102, 2.049], [10.237, 7.505, 2.044], [7.467, 10.225, 2.018], [9.121, 0.841, 2.006], [10.257, 1.954, 2.036], [0.807, 3.582, 2.037], [3.584, 6.371, 2.0], [1.93, 4.685, 2.029], [6.342, 9.119, 2.042], [4.724, 7.488, 2.036], [1.928, 10.234, 2.017], [3.598, 0.842, 2.015], [6.372, 3.599, 2.017], [4.704, 1.916, 2.021], [0.047, 5.517, 5.731], [2.752, 8.274, 5.732], [11.052, 0.048, 5.752], [2.715, 2.825, 5.665], [5.557, 5.52, 5.728], [8.263, 8.275, 5.686], [5.539, 11.069, 5.684], [8.335, 2.745, 5.811], [1.385, 4.13, 7.161], [4.178, 6.918, 7.194], [1.38, 9.696, 7.032], [4.112, 1.404, 6.964], [6.947, 4.168, 7.12], [9.63, 6.867, 7.056], [6.901, 9.683, 7.087], [9.718, 1.385, 7.252], [2.825, 5.468, 8.634], [5.374, 8.52, 8.513], [2.673, 11.138, 8.301], [5.57, 2.722, 8.379], [8.27, 5.504, 8.512], [11.096, 8.281, 8.366], [8.363, 10.959, 8.612], [0.03, 2.773, 8.597], [4.299, 4.009, 9.991], [7.342, 6.809, 10.269], [3.949, 9.88, 9.741], [6.846, 1.295, 9.895], [9.656, 4.181, 9.952], [1.371, 6.949, 9.914], [9.871, 9.587, 9.92], [1.433, 1.32, 9.825], [6.016, 4.475, 11.609], [9.168, 7.808, 11.341], [4.966, 0.412, 11.079], [7.901, 3.0, 11.242], [10.719, 5.96, 11.21], [2.259, 8.892, 11.103], [0.528, 10.627, 11.065], [3.252, 2.146, 11.138], [5.454, 4.305, 12.974], [8.819, 8.218, 12.783], [5.3, -0.076, 12.446], [8.451, 2.444, 12.575], [11.177, 5.516, 12.555], [2.75, 8.582, 12.533], [0.156, 11.018, 12.454], [2.836, 2.508, 12.581], [6.602, 6.0, 11.486], [6.242, 7.862, 9.734]], "held_atoms": [0, 1, 2, 3, 4, 5, 6, 7, 8, 9, 10, 11, 12, 13, 14, 15, 16, 17, 18, 19, 20, 21, 22, 23, 24, 25, 26, 27, 28, 29, 30, 31], "kicked_atoms": [64, 72, 80], "direction_of_the_kick": [0, 0, 1], "moves_of_over_0.2_Å_by_the_end_of_the_trial_at_10.34_eV": {"Ge 46": [-0.04, -0.11, 0.24], "Si 49": [-0.11, -0.1, 0.15], "Ge 51": [-0.08, 0.2, 0.16], "Ge 56": [0.2, 0.32, 0.21], "Si 57": [-0.26, -0.42, -0.01], "Ge 59": [-0.03, 0.23, 0.23], "Ge 60": [-0.12, -0.04, 0.19], "Si 62": [-0.17, -0.14, 0.11], "Si 64": [1.75, 0.39, 3.94], "Ge 65": [-0.32, -0.32, 0.14], "Ge 67": [0.16, 0.07, 0.56], "H 72": [3.73, -0.03, 2.63], "H 73": [-0.21, -0.25, 0.15], "H 75": [0.39, 0.0, 0.43], "O 80": [0.26, -0.69, 5.2], "O 81": [-0.31, -0.36, 0.22]}}, "run_times": ["r²SCAN relaxation in VASP (82 atoms): 264 s on 32 vCPUs (AMD EPYC).", "single point in VASP (r²SCAN), 9 runs (79 to 82 atoms): 71 to 1,403 s each on 32 vCPUs (AMD EPYC, Intel Xeon).", "single points of a free atom or molecule in VASP, in several spin states (r²SCAN), 5 runs (3 atoms): 42 to 77 s each on 16 vCPUs (AMD EPYC, Intel Xeon).", "a leg of a r²SCAN trajectory in VASP, 7 runs (82 atoms): 1,501 to 4,782 s each on 32 vCPUs (AMD EPYC, Intel Xeon).", "single points in VASP (r²SCAN, r²SCAN+rVV10, PBEsol, RPBE), 2 runs (79 to 82 atoms): 124 to 593 s each on 32 vCPUs (AMD EPYC, Intel Xeon).", "single points of a free atom or molecule in VASP, in several spin states (r²SCAN, r²SCAN+rVV10, PBEsol, RPBE) (3 atoms): 77 s on 16 vCPUs (AMD EPYC).", "r²SCAN single point in VASP, with Bader's charges by critic2 (82 atoms): 89 s on 32 vCPUs (AMD EPYC).", "single points in VASP (r²SCAN, HSE06), 2 runs (79 to 82 atoms): 976 to 2,651 s each on 32 vCPUs (AMD EPYC, Intel Xeon).", "single points of a free atom or molecule in VASP, in several spin states (r²SCAN, HSE06) (3 atoms): 82 s on 16 vCPUs (AMD EPYC)."]}